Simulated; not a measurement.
{"material": "amorphous Ge₁₉Ga₁₁Te₅₈Se₁₂", "nominal_atomic_percent": {"Ga": 11.0, "Ge": 19.0, "Se": 12.0, "Te": 58.0}, "how_its_cells_were_made": "A learned potential (a NEP) cooled 6 melts of about 100 atoms (starting temperature 1200 K) at 0.7 K/ps, under 0.3 GPa, and another, PET-MAD, annealed them. VASP, in r²SCAN+rVV10 without spin, then relaxed each glass's atoms and volume at 0 K. The melts were cooled under a load, which was chosen to bring six trial glasses near their measured densities. So fast a quench leaves more disorder than a real glass has, and the composition may really crystallise or unmix.", "cell": "Number 2 of 6. One cell's values scatter about the glass's.", "atoms_in_the_cell": {"Ga": 12, "Ge": 19, "Se": 12, "Te": 59}, "structure": {"method": "A learned potential's quench, last relaxed in r²SCAN+rVV10 by our DFT code.", "cubic_cell_side_angstrom": 14.985, "positions_angstrom": {"Ga": [[1.71, 6.77, 10.85], [11.46, 9.25, 12.22], [3.73, 3.42, 0.43], [3.13, 5.19, 7.84], [6.7, 4.68, 14.15], [13.94, 5.08, 10.26], [3.98, 6.99, 14.27], [5.98, 13.58, 3.94], [10.68, 0.3, 7.4], [14.81, 11.08, 6.67], [2.02, 10.12, 12.92], [9.37, 12.75, 11.73]], "Ge": [[7.97, 9.41, 13.07], [10.27, 5.51, 14.83], [6.83, 5.67, 7.63], [3.77, 0.61, 2.04], [9.42, 14.79, 3.96], [14.58, 2.41, 0.0], [4.05, 13.23, 12.34], [7.09, 7.38, 1.54], [11.84, 12.85, 2.19], [9.66, 9.79, 9.56], [12.48, 5.83, 13.71], [9.52, 12.53, 5.08], [0.03, 0.51, 3.07], [13.55, 8.43, 4.57], [1.56, 11.85, 9.98], [4.59, 4.76, 11.22], [9.79, 1.11, 10.84], [6.49, 10.22, 3.94], [7.01, 2.39, 7.43]], "Se": [[0.09, 10.88, 11.73], [13.14, 8.1, 13.46], [5.16, 2.95, 13.56], [5.85, 6.56, 12.81], [12.07, 4.63, 11.67], [11.18, 14.04, 10.85], [2.93, 5.57, 0.87], [4.41, 2.76, 2.68], [6.76, 5.05, 1.55], [13.27, 1.67, 1.81], [1.93, 7.71, 13.08], [12.91, 9.64, 6.49]], "Te": [[9.39, 7.8, 11.32], [1.03, 7.57, 4.16], [4.05, 10.77, 11.38], [12.75, 3.88, 8.03], [5.83, 14.64, 11.03], [7.07, 11.99, 2.1], [2.04, 1.29, 0.0], [5.72, 0.04, 0.43], [6.76, 8.29, 7.85], [3.89, 14.05, 8.61], [13.7, 12.14, 0.52], [3.95, 9.7, 4.07], [10.88, 12.67, 7.25], [1.26, 14.87, 7.23], [3.65, 11.23, 6.41], [3.37, 13.81, 3.84], [0.38, 11.83, 4.23], [1.79, 9.65, 7.72], [12.12, 10.4, 10.0], [2.72, 2.97, 9.2], [6.87, 4.1, 9.76], [10.13, 4.39, 2.21], [9.31, 7.97, 0.19], [7.14, 0.91, 4.31], [1.61, 3.7, 4.8], [1.83, 14.43, 11.33], [5.08, 8.88, 0.82], [14.64, 1.87, 5.45], [8.05, 14.76, 12.81], [12.63, 4.64, 3.32], [14.72, 5.05, 14.82], [2.07, 10.78, 0.52], [0.79, 5.71, 6.64], [8.3, 0.3, 8.56], [13.32, 13.7, 4.34], [12.46, 1.31, 9.1], [13.05, 9.4, 2.13], [10.13, 14.63, 1.46], [9.35, 8.85, 7.16], [10.48, 10.85, 3.29], [11.04, 1.46, 5.09], [1.18, 4.19, 11.37], [7.76, 7.94, 3.98], [4.96, 12.51, 14.7], [8.99, 3.98, 13.21], [14.59, 7.48, 9.51], [3.95, 7.02, 9.54], [7.76, 11.45, 10.14], [4.42, 1.4, 7.19], [0.63, 8.49, 1.36], [10.13, 11.1, 13.66], [9.05, 4.8, 6.53], [14.4, 13.11, 8.34], [10.43, 5.11, 8.98], [7.03, 11.91, 5.94], [14.41, 13.81, 12.85], [4.95, 4.84, 6.0], [13.49, 1.44, 12.83], [11.96, 6.51, 5.2]]}}, "density": {"method": "The volume that VASP's r²SCAN+rVV10 gave after the learned potential's quench.", "known_error": "It was about 4% under the measured density in 32 chalcogenide glasses and films.", "g_per_cm3": 5.28}, "thermal_conductivity": {"method": "Calculated by the harmonic theory of Allen and Feldman, in r²SCAN+rVV10 without spin, by our plane-wave PAW DFT code. That relaxed the cell's atoms again at its volume, to 0.003 eV/Å, and found its force constants by perturbation theory, at 420 eV and Γ. They were interpolated to 4×4×4 wavevectors. The long-ranged forces of the Born charges are left out in this cell, where the filled and empty levels at that k-point, which may be a defect's, lie within 0.5 eV, and the levels there are smeared by 0.05 eV. A mode's diffusivity sums its couplings to the others by the heat flux, and we gave that sum's delta function a Gaussian's standard deviation of 0.3 meV, which is four spacings of the lower half of the modes. The modes have Bose–Einstein statistics, and the structure is frozen at every temperature. Anharmonicity, the long free paths of sound waves, any electrons' heat and a film's interfaces are left out.", "known_error": "It usually reads low, and it failed its check on changes. For about 35 chalcogenide glasses and films at room temperature, it gave a median of about 0.75 of the measured value, and 0.6 to 1.15 for eight in ten. Most bulk selenides read about 0.7, as did Ge₂Sb₂Te₅, the best-measured film, while one laboratory's films and two Te-rich glasses mostly read high. It followed the changes among bulk Ge–Ga–Se glasses, but among like tellurides it did worse than assuming none. Other temperatures are unchecked, and many such glasses soften or crystallise below 600 K.", "at_300_k_w_per_m_k": 0.138, "along_x_y_and_z_at_300_k_w_per_m_k": [0.157, 0.132, 0.124], "by_temperature_w_per_m_k": {"100 K": 0.129, "150 K": 0.134, "200 K": 0.136, "250 K": 0.137, "300 K": 0.138, "400 K": 0.138, "500 K": 0.138, "600 K": 0.138}}, "run_times": ["r²SCAN+rVV10 relaxation, perturbation theory and Allen–Feldman sums in our DFT code (102 atoms): 5,020 s on 16 vCPUs (AMD EPYC)."]}